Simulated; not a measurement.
{"formula": "LaSiBO5", "space_group": "P3_1", "property": "point defect", "of": {"defect": "Si on B's site"}, "method": {"name": "HSE06 supercell at one k-point, with the atoms held where r²SCAN left them after a search in PBEsol, and corrected for its size", "program": "VASP 6.6.1, with our DFT code for the band gap and the permittivities, and pydefect 0.10.1 for the correction"}, "notes": ["Charges from +1 to −1 were calculated, in a supercell of 72 atoms whose images lie 9.6 Å apart. There, at one mean-value k-point, away from Γ, VASP relaxed eleven defect structures with PBEsol, and then, with r²SCAN, the best at each charge that the defect held. A relaxation stops, often at its first step in the second functional, once it is predicted to gain under 4 meV more in the first or 8 meV in the second, and that gain is counted. One that runs out of steps may have up to 50 meV left. The size correction (after Kumagai and Oba) uses a static permittivity of 10.4 to 11.8 by axis.", "Only the nearest neighbours are listed, so longer bonds may be left out.", "The remaining notes are on the crystal's structure and ground state.", "The gap in r²SCAN is typically 20 to 30% too narrow, by our tests."], "caution": "Some of these results are doubtful; see the notes after them.", "values": {"host_band_gap_eV": 7.18, "stable_charges": [1, -1], "transition_levels": [{"charges": "+1/-1", "above_valence_band_eV": 5.13, "below_conduction_band_eV": 2.04}]}, "structure": {"cell": {"a": 6.89, "c": 6.738}, "sites": [["La", "3a", -0.0008, 0.4093, 0], ["Si", "3a", -0.002, 0.4135, 0.5016], ["B", "3a", 0.1011, 0.1133, 0.3123], ["O", "3a", -0.0513, 0.9476, 0.4518], ["O", "3a", 0.1348, 0.6068, 0.6611], ["O", "3a", 0.1532, 0.3465, 0.361], ["O", "3a", 0.3324, 0.1414, 0.3137], ["O", "3a", 0.5458, 0.3987, 0.6716]], "relaxed_in": "r²SCAN", "starting_structure": "a measured one from the Crystallography Open Database"}, "ground_state": {"method": "r²SCAN", "program": "our DFT code", "energy_above_hull_meV_per_atom": 0, "magnetic_order": "none"}, "notes_on_the_results": {"notes": ["VASP then ran HSE06 on three of the defect's structures and on the perfect cell, with the atoms held. Those are the states that were stable in r²SCAN or might become so, and the hybrid hasn't tested any other charge. The valence-band top is the perfect cell's highest level, moved by r²SCAN's step from its k-point to the true top, and the gap of 7.2 eV is HSE06's by our DFT code.", "As the Fermi level rises through the gap, the defect's charge goes from +1 to −1. (+1/−1) lies 5.13 eV above the valence-band top and 2.04 eV below the conduction-band bottom. It takes more than one electron at once (negative U), and there the charge 0 lies 0.35 eV higher.", "Counting from the valence-band top, the study from r²SCAN's energies, in the same gap, has (+1/−1) at 5.10 eV.", "At a charge of +1, it has 4 O at 1.59 to 1.62 Å, where B had 4 O at 1.44 to 1.51 Å. At a charge of −1, it has 4 O at 1.71 to 1.98 Å, where B had 4 O at 1.44 to 1.51 Å, and lies 0.5 Å off the site, and 2 O atoms have moved 0.6 to 0.8 Å away from the defect's site.", "Much of the conduction-band bottom lies on La, whose 4f levels r²SCAN misplaces, so the defect's levels are less sure than usual.", "HSE06 often makes so wide a gap too narrow, by a few tenths of an eV or, in the widest, by over 2 eV, so levels may lie further from one edge or both than is given, and one just inside the true gap may be missed.", "The remaining notes are on the crystal's structure and ground state.", "The crystal's relaxation moved far from the starting structure."], "on_the_method": {"known_error": "This sort of defect wasn't checked systematically, but donors' levels deeper than 0.1 eV were 0.3 eV from measured ones on average, and anion vacancies' 0.5 eV."}}, "run_times": {"this_property": ["Our DFT code, r²SCAN single point (24 atoms, 4×4×4 k-mesh): 14 s on 4 vCPUs (AMD EPYC).", "Our DFT code, HSE06 single point with band energies (24 atoms, 18 k-points, bands at 6 k-points): 1.7 min on 16 vCPUs (AMD EPYC).", "Our DFT code, r²SCAN single point with band energies (24 atoms, 81 k-points, bands at 4 k-points): 20 s on 4 vCPUs (AMD EPYC).", "Our DFT code, r²SCAN DFPT Γ-point phonons, permittivity and Born charges with their ground state (24 atoms, 4×4×4 k-mesh, further k-points of its own for the field's response): 64 s on 16 vCPUs (AMD EPYC).", "pydefect, finite-size charge corrections, 12 runs: 2 to 3 s each on 4 vCPUs, summing to 31 s.", "Its runs, timed or not, include those on the perfect crystal, and the semilocal search for the defect's structures."]}}